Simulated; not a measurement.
{"material": "amorphous SiO₂/largely crystalline HfO₂ with an oxide layer of 75% La and 25% Rb", "family": "dipole layers between amorphous silica and largely crystalline hafnia", "design": {"dopant": "Rb", "codopant": "La", "share": 75}, "added_cations_1e14_per_cm2": {"La": 5.44, "Rb": 1.81}, "method": "Learned potentials made this structure. NEP89 quenched the two films, and PET-MAD relaxed them, and then, with every mass set to 25 u, melted the middle of the stack at 5000 K, held it at 3200 K for 4.5 ps, cooled it to 1400 K in 9 ps and then to 100 K, and relaxed it. r²SCAN at 500 eV (PAW, Γ point, dipole correction) then relaxed it for up to 12 steps, towards 0.12 eV/Å. Atoms tagged 0 stayed where the potentials put them, and those tagged 2 moved as one body. The undoped stacks' and crystalline oxides' values were calculated beforehand in the DFT code, with the same PAW files. A threshold shift is the vacuum step of a blank, which is the same stack with a layer of HfO₂, less this stack's.", "check_against_measurements": "This method missed its check: for six elements, differences between mean shifts were 0.32 V off, where 0.25 was allowed and predicting no change gives 0.44. That supports a large change's direction, and not its size. The other quantities are unchecked. No measured shift was compared for Rb.", "limits": "There is no silicon channel, gate metal or fixed charge, and the layer was put at the interface by hand. The potentials have no explicit long-range electrostatics. PET-MAD's energies favour large dipoles more than r²SCAN's do, so it probably exaggerates differences between layers. The slab's free faces can set its gap. The melt's height is fixed by an assumed volume for each oxide, which the added thickness mostly repeats.", "note": "This is one small glass. Its step scatters from glass to glass by 0.6 to 1.2 V, depending on the layer, so only the mean of many is a prediction. A state's shares are as the DFT code divides it among the atoms, and another division would give other shares.", "zero_of_the_shifts": "The blank only adds HfO₂ to HfO₂, which should shift nothing, yet its vacuum step lies 0.26 ± 0.05 V from that of the stack with no layer, for an unknown cause. So the zero of these shifts is unsure by about that much, and those from the blank were mostly more negative than the measured ones.", "threshold_shift_of_all_cells_V": {"mean": -1.153, "standard_error": 0.085, "cells": 126, "mean_from_the_stack_with_no_layer": -0.885}, "r2SCAN": {"vacuum_step_hafnia_less_silica_eV": 0.898, "slab_gap_eV": 3.24, "highest_filled_state_shares": {"O": 0.95, "Si": 0.0, "Hf": 0.04, "La": 0.02, "Rb": 0.0}, "lowest_empty_state_shares": {"O": 0.7, "Si": 0.27, "Hf": 0.0, "La": 0.02, "Rb": 0.01}, "threshold_shift_V": -2.249, "largest_force_left_eV_per_angstrom": 0.095, "dopants": {"La": {"effective_coordination_number": 4.96, "oxygen_bond_angstrom": 2.4, "share_of_its_oxygens_on_Si": 0.12, "share_of_its_oxygens_on_Hf": 0.88}, "Rb": {"effective_coordination_number": 4.9, "oxygen_bond_angstrom": 2.882, "share_of_its_oxygens_on_Si": 0.45, "share_of_its_oxygens_on_Hf": 0.82}}, "Si_O_Si_bridges": 45, "oxygens_on_one_Si": 6, "O_O_bonds": 0}, "structure_from_the_learned_potentials": {"cell_angstrom": [10.5, 10.5, 29.0], "elements": "O O O O Si O O Si O Si O Si O O O O O Si Si O O Si Si Si O Si O O O Si O O O Si Si O O O Si O Si O O Si O Si O O Si O O O O O Si O O O O O O Si O Si Si O O O Si O O Si O O Hf O O O O O Hf O Hf Hf O O O Hf Hf O Hf Hf O O Hf Hf O O O O O O O O O Hf O O Hf Hf O O O O O O O Hf O O O Hf Hf Hf O Hf Hf O O O Hf O O O Hf O O O Hf O Hf O Hf O La O O O O La Rb O La O O O O La Rb La La O", "tags": "111010101100111010101010011111110101000001110000000000011001110011110001112212122212112122222111111122121221212212112121112111222212211221112122111111111111111111", "positions_angstrom": [[2.886, 5.347, 11.481], [7.99, 8.424, 9.463], [9.842, 1.926, 11.931], [5.884, 2.443, 5.34], [0.917, 1.663, 11.474], [0.564, 1.267, 5.255], [7.306, 1.39, 12.071], [8.22, 1.629, 8.14], [8.909, 6.051, 9.23], [3.946, 5.163, 10.223], [4.979, 0.571, 7.105], [3.121, 4.092, 7.523], [5.697, 10.21, 13.396], [0.189, 9.206, 9.4], [0.37, 0.961, 15.109], [8.508, 2.124, 5.1], [8.947, 10.158, 11.156], [9.2, 8.319, 5.717], [1.357, 8.205, 8.829], [8.0, 7.351, 5.111], [5.631, 1.133, 9.583], [5.835, 0.018, 8.358], [9.345, 8.882, 10.266], [1.862, 1.843, 8.617], [3.276, 1.653, 5.471], [4.288, 7.816, 8.917], [8.424, 1.932, 9.701], [3.124, 4.948, 8.872], [1.4, 5.056, 13.59], [1.477, 4.591, 12.076], [0.172, 5.056, 11.176], [0.936, 6.726, 9.354], [7.012, 6.582, 7.388], [10.171, 6.273, 10.256], [3.934, 6.487, 6.01], [2.866, 8.466, 9.408], [9.583, 1.3, 7.337], [5.411, 6.386, 5.315], [4.66, 1.943, 6.29], [0.157, 7.94, 5.068], [6.974, 6.236, 5.787], [1.446, 0.434, 12.336], [3.21, 1.93, 9.576], [8.594, 1.276, 11.153], [1.915, 0.639, 7.526], [9.534, 1.0, 5.733], [1.792, 3.168, 7.655], [2.84, 7.321, 5.151], [8.152, 7.243, 8.348], [7.395, 0.229, 7.952], [2.162, 9.77, 5.265], [4.149, 7.168, 7.451], [7.429, 4.682, 5.469], [3.195, 5.057, 6.235], [1.643, 8.293, 5.648], [4.708, 1.708, 11.955], [4.698, 6.614, 9.992], [9.048, 9.944, 5.466], [7.467, 2.858, 7.382], [9.754, 7.584, 11.198], [4.85, 3.806, 10.462], [5.959, 1.247, 12.969], [4.41, 3.12, 7.379], [1.981, 0.748, 5.88], [4.605, 2.14, 10.368], [0.785, 1.61, 9.814], [5.379, 9.032, 8.821], [1.74, 3.018, 11.86], [7.337, 3.072, 5.774], [9.196, 7.953, 7.32], [1.437, 8.235, 7.245], [5.441, 8.805, 14.318], [5.532, 2.089, 18.287], [7.679, 3.344, 17.32], [2.236, 0.558, 23.504], [0.484, 6.956, 23.928], [3.927, 2.755, 20.328], [2.24, 9.804, 21.92], [2.303, 6.514, 15.527], [5.737, 9.812, 21.916], [9.236, 0.559, 23.502], [5.737, 7.285, 22.117], [9.348, 9.917, 19.657], [5.736, 0.561, 23.501], [7.645, 5.671, 19.113], [7.162, 3.012, 20.202], [5.736, 2.035, 22.111], [5.778, 1.192, 20.094], [7.488, 8.398, 22.4], [7.487, 4.516, 23.873], [5.736, 5.811, 23.505], [0.488, 3.144, 22.402], [3.988, 4.515, 23.877], [7.436, 0.456, 15.943], [0.891, 7.815, 16.343], [0.49, 1.002, 17.17], [6.109, 8.397, 17.963], [4.949, 5.533, 19.053], [0.124, 8.335, 20.34], [9.236, 0.204, 17.711], [0.487, 4.514, 23.873], [9.237, 7.28, 22.107], [4.45, 1.246, 16.15], [7.49, 6.958, 23.927], [2.455, 4.563, 17.587], [7.488, 3.148, 22.399], [2.237, 7.277, 22.114], [5.052, 7.542, 13.369], [3.986, 8.396, 22.404], [9.244, 6.892, 19.832], [7.487, 9.766, 23.875], [0.485, 9.764, 23.871], [0.816, 2.898, 20.318], [2.237, 2.027, 22.112], [0.117, 5.562, 19.436], [4.115, 7.917, 20.143], [3.985, 6.957, 23.932], [6.314, 4.071, 18.673], [9.238, 2.03, 22.113], [5.295, 3.974, 16.646], [1.17, 8.71, 14.328], [3.617, 2.932, 17.118], [3.986, 3.147, 22.402], [7.833, 9.238, 16.848], [0.564, 0.437, 19.412], [2.304, 1.415, 20.057], [2.236, 5.807, 23.506], [5.736, 4.563, 21.918], [3.986, 1.707, 23.928], [3.988, 9.765, 23.877], [6.378, 2.058, 16.259], [7.486, 1.708, 23.926], [9.234, 9.808, 21.917], [10.428, 6.017, 16.413], [5.899, 7.244, 19.578], [9.238, 4.557, 21.916], [0.487, 1.705, 23.931], [9.433, 8.645, 15.76], [1.297, 4.636, 15.968], [2.36, 1.628, 18.049], [9.236, 5.81, 23.499], [7.571, 8.092, 20.399], [0.488, 8.393, 22.399], [2.239, 4.556, 21.921], [9.82, 9.962, 13.932], [7.476, 0.263, 19.763], [6.11, 2.289, 14.181], [1.702, 9.904, 16.686], [2.614, 3.044, 15.389], [2.68, 0.61, 14.6], [7.793, 5.867, 15.865], [9.05, 8.254, 18.345], [2.747, 7.342, 13.529], [6.729, 8.479, 15.232], [2.062, 7.652, 17.995], [4.021, 0.2, 19.737], [4.021, 9.118, 15.092], [2.492, 5.971, 19.578], [4.673, 4.51, 13.882], [9.569, 3.559, 19.021], [3.693, 9.335, 17.843], [0.194, 3.054, 16.981]]}, "structure_after_r2SCAN": {"cell_angstrom": [10.5, 10.5, 29.0], "elements": "O O O O Si O O Si O Si O Si O O O O O Si Si O O Si Si Si O Si O O O Si O O O Si Si O O O Si O Si O O Si O Si O O Si O O O O O Si O O O O O O Si O Si Si O O O Si O O Si O O Hf O O O O O Hf O Hf Hf O O O Hf Hf O Hf Hf O O Hf Hf O O O O O O O O O Hf O O Hf Hf O O O O O O O Hf O O O Hf Hf Hf O Hf Hf O O O Hf O O O Hf O O O Hf O Hf O Hf O La O O O O La Rb O La O O O O La Rb La La O", "tags": "111010101100111010101010011111110101000001110000000000011001110011110001112212122212112122222111111122121221212212112121112111222212211221112122111111111111111111", "positions_angstrom": [[2.873, 5.367, 11.412], [7.991, 8.424, 9.453], [9.837, 1.961, 11.888], [5.884, 2.443, 5.34], [0.912, 1.717, 11.421], [0.564, 1.267, 5.255], [7.295, 1.451, 12.02], [8.22, 1.629, 8.14], [8.9, 6.033, 9.185], [3.94, 5.188, 10.179], [4.979, 0.571, 7.105], [3.121, 4.092, 7.523], [5.602, 10.456, 13.357], [0.191, 9.226, 9.395], [0.335, 1.375, 14.894], [8.508, 2.124, 5.1], [8.927, 10.19, 11.113], [9.2, 8.319, 5.717], [1.354, 8.224, 8.831], [8.0, 7.351, 5.111], [5.624, 1.148, 9.554], [5.835, 0.018, 8.358], [9.343, 8.893, 10.266], [1.862, 1.843, 8.617], [3.276, 1.653, 5.471], [4.288, 7.826, 8.916], [8.419, 1.976, 9.678], [3.099, 4.988, 8.834], [1.266, 5.207, 13.468], [1.459, 4.644, 12.013], [0.159, 5.017, 11.06], [0.929, 6.742, 9.316], [7.012, 6.582, 7.388], [10.161, 6.267, 10.204], [3.934, 6.487, 6.01], [2.866, 8.48, 9.398], [9.583, 1.3, 7.337], [5.411, 6.386, 5.315], [4.66, 1.943, 6.29], [0.157, 7.94, 5.068], [6.974, 6.236, 5.787], [1.491, 0.469, 12.187], [3.205, 1.934, 9.549], [8.582, 1.311, 11.126], [1.915, 0.639, 7.526], [9.534, 1.0, 5.733], [1.792, 3.168, 7.655], [2.84, 7.321, 5.151], [8.152, 7.243, 8.348], [7.395, 0.229, 7.952], [2.162, 9.77, 5.265], [4.149, 7.168, 7.451], [7.429, 4.682, 5.469], [3.195, 5.057, 6.235], [1.643, 8.293, 5.648], [4.683, 1.847, 11.89], [4.714, 6.625, 9.959], [9.048, 9.944, 5.466], [7.467, 2.858, 7.382], [9.756, 7.572, 11.151], [4.876, 3.848, 10.315], [5.934, 1.458, 12.921], [4.41, 3.12, 7.379], [1.981, 0.748, 5.88], [4.609, 2.193, 10.309], [0.748, 1.668, 9.765], [5.38, 9.033, 8.794], [1.727, 3.068, 11.829], [7.337, 3.072, 5.774], [9.196, 7.953, 7.32], [1.437, 8.235, 7.245], [5.306, 9.026, 14.192], [5.509, 2.491, 18.039], [7.663, 3.709, 17.043], [2.185, 1.096, 23.22], [0.432, 7.495, 23.644], [3.844, 3.269, 20.014], [2.188, 10.343, 21.636], [2.216, 6.802, 15.308], [5.686, 10.35, 21.632], [9.184, 1.097, 23.218], [5.685, 7.823, 21.833], [9.255, 10.351, 19.375], [5.685, 1.1, 23.216], [7.607, 6.093, 18.867], [7.108, 3.493, 19.931], [5.685, 2.573, 21.826], [5.728, 1.655, 19.863], [7.436, 8.937, 22.116], [7.436, 5.054, 23.589], [5.685, 6.349, 23.221], [0.437, 3.682, 22.118], [3.936, 5.054, 23.592], [7.403, 0.722, 15.633], [0.781, 8.097, 16.142], [0.436, 1.373, 16.978], [6.006, 8.843, 17.771], [4.917, 5.981, 18.73], [0.056, 8.828, 20.06], [9.176, 0.525, 17.401], [0.435, 5.052, 23.589], [9.186, 7.818, 21.823], [4.464, 1.548, 15.944], [7.438, 7.497, 23.643], [2.453, 4.875, 17.358], [7.436, 3.687, 22.115], [2.185, 7.815, 21.83], [4.913, 7.836, 13.16], [3.934, 8.935, 22.12], [9.2, 7.323, 19.617], [7.436, 10.304, 23.591], [0.434, 10.302, 23.586], [0.807, 3.434, 20.042], [2.185, 2.565, 21.828], [0.068, 6.021, 19.166], [4.056, 8.356, 19.86], [3.933, 7.495, 23.648], [6.285, 4.532, 18.369], [9.186, 2.568, 21.828], [5.282, 4.317, 16.381], [1.024, 8.972, 14.177], [3.624, 3.258, 16.917], [3.935, 3.686, 22.118], [7.719, 9.512, 16.638], [0.41, 0.998, 19.185], [2.24, 1.886, 19.818], [2.185, 6.346, 23.221], [5.685, 5.101, 21.634], [3.934, 2.245, 23.644], [3.936, 10.304, 23.593], [6.397, 2.363, 16.076], [7.434, 2.247, 23.641], [9.183, 10.346, 21.633], [10.363, 6.29, 16.198], [5.845, 7.662, 19.365], [9.186, 5.095, 21.632], [0.435, 2.244, 23.647], [9.276, 8.846, 15.524], [1.251, 4.905, 15.77], [2.332, 1.942, 17.798], [9.185, 6.348, 23.215], [7.525, 8.577, 20.119], [0.436, 8.932, 22.115], [2.187, 5.094, 21.637], [9.68, 10.341, 13.894], [7.408, 0.731, 19.469], [6.13, 2.62, 14.0], [1.577, 10.246, 16.47], [2.616, 3.343, 15.182], [2.638, 0.899, 14.466], [7.868, 6.104, 15.338], [8.99, 8.625, 18.085], [2.599, 7.646, 13.344], [6.589, 8.662, 15.087], [1.992, 7.993, 17.753], [3.964, 0.681, 19.552], [3.886, 9.341, 14.952], [2.454, 6.304, 19.319], [4.68, 4.925, 13.836], [9.5, 3.997, 18.794], [3.583, 9.712, 17.696], [0.15, 3.41, 16.772]]}, "run_times": ["melt and quench of 2 cells with the learned potential PET-MAD, 64 runs (162 atoms): 1,971 to 5,144 s each on 4 vCPUs (AMD EPYC, Intel Xeon).", "r²SCAN relaxation, 126 runs (162 atoms): 99 to 1,410 s each on 16 vCPUs (AMD EPYC, Intel Xeon).", "HSE06 single point, 4 runs (162 atoms): 381 to 1,614 s each on 16 vCPUs (AMD EPYC, Intel Xeon)."]}